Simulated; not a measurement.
{"formula": "SiS2", "space_group": "P2_1/c", "property": "surface energy and band edges", "of": {"face": "(1 0 0)", "termination": "S, with S at 0.14 Å and Si at 0.78 Å beneath it as cut"}, "method": {"name": "r²SCAN+rVV10 on a slab, with HSE06 for the band edges that are marked so", "program": "dft", "known_error": "In our tests on ten faces, ionisation energies were on average 0.4 eV off in HSE06 and 0.8 in r²SCAN, and up to 1.1 and 1.7 too low (MgO), and seven faces' affinities 0.3 and 0.4 eV off on average, and up to 0.9 and 1.2; the surface energy is untested."}, "notes": ["Layers, chains or molecules can stay where the learned potential left them, with forces under the limit, so the outer atoms' moves are unsure.", "The cut breaks no bond between nearest neighbours.", "The slab is bare and stoichiometric. A learned potential (PET-OMat) chose its cut and starting positions, from which r²SCAN+rVV10 relaxed it, with its middle held. A reconstruction may have been missed.", "The remaining notes are on the crystal's structure and ground state.", "The gap in r²SCAN+rVV10 is typically 20 to 30% too narrow, by our tests."], "structure": {"cell": {"a": 6.192, "b": 7.814, "c": 5.843, "beta": 103.78}, "sites": [["Si", "4e", 0.1223, 0.1352, 0.1171], ["S", "4e", 0.2286, 0.6065, 0.5115], ["S", "4e", 0.2521, 0.1412, 0.4903]], "relaxed_in": "r²SCAN+rVV10", "starting_structure": "a calculated one from the Materials Project", "slab": {"atoms": 36, "thickness_A": 18.0, "surface_cell": {"a": 5.84, "b": 7.81, "gamma": 90.0}}}, "values": {"surface_energy_J_per_m2": 0.12, "cleavage_energy_meV_per_A2": 14.7, "ionisation_energy_eV": 6.75, "electron_affinity_eV": 3.39, "ionisation_energy_hse06_eV": 7.19, "electron_affinity_hse06_eV": 3.11, "gap_at_face_eV": 3.36, "tensile_surface_stress_averaged_over_directions_N_per_m": 0.0, "outer_atoms_move_out_from_slab_middle_A": {"S": 0.03}}, "ground_state": {"method": "r²SCAN+rVV10", "program": "dft", "energy_above_hull_meV_per_atom": 0, "magnetic_order": "none"}, "run_times": {"this_property": ["The learned potential PET-OMat, first guess at the structure, which DFT may not use (12 atoms): 9 s on 4 vCPUs (Intel Xeon).", "The learned potential PET-OMat, screening and relaxations of candidate slabs (at most 128 atoms, 14 faces): 5.4 min on 16 vCPUs (AMD EPYC).", "r²SCAN+rVV10 relaxation in a fixed cell (24 atoms, 9 k-points, cell with vacuum, 4 steps): 17 s on 4 vCPUs (Intel Xeon 6975P-C).", "r²SCAN+rVV10 relaxation in a fixed cell (36 atoms, 9 k-points, cell with vacuum, 2 steps): 34 s on 16 vCPUs (Intel Xeon).", "r²SCAN+rVV10 single point, 4 runs: from 9 s (24 atoms, 6 k-points, cell with vacuum) to 28 s (36 atoms, 12 k-points, cell with vacuum) on 4 vCPUs (Intel Xeon), summing to 73 s.", "r²SCAN+rVV10 single point with band energies (36 atoms, 12 k-points, bands at 22 k-points, cell with vacuum): 23 s on 16 vCPUs (AMD EPYC).", "r²SCAN+rVV10 single point with band energies, 2 runs (12 atoms, bands at 1 k-point): 5 s (20 k-points) and 5 s (36 k-points) on 4 vCPUs (Intel Xeon 6975P-C).", "HSE06 single point with band energies (12 atoms, 20 k-points, bands at 5 k-points): 33 s on 16 vCPUs (Intel Xeon).", "HSE06 single point (24 atoms, 6 k-points, cell with vacuum): 93 s on 16 vCPUs (AMD EPYC).", "Together these used 2.4 vCPU-hours."]}}